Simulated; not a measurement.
{"formula": "Sr3Ag8In3", "space_group": "Immm", "property": "plasma frequency and Fermi velocity", "method": {"name": "r²SCAN", "program": "The DFT code and BoltzTraP2 26.3.1", "known_error": "In our tests on 28 metals, its plasma frequencies missed the measured ones by 13% in the median and were mostly too high, most of all in the magnets Fe and FeSn, at 1.7 and 2.6 times the measured."}, "notes": ["BoltzTraP2 interpolated the bands from 2022 irreducible k-points. The sums over the Fermi surface are at 300 K, without spin–orbit coupling. The plasma frequency is Drude's, unscreened. All electrons are taken to have one mean free path λ, which isn't calculated. Correlations that make electrons heavier are left out."], "values": {"plasma_frequency_eV": 4.19, "rms_fermi_velocity_1e5_m_per_s": 5.91, "resistivity_times_mean_free_path_1e-16_ohm_m2": 18.3, "lowest_plasma_frequency_eV": 4.05, "highest_plasma_frequency_eV": 4.44, "resistivity_times_mean_free_path_along_best_axis_1e-16_ohm_m2": 16.7, "resistivity_times_mean_free_path_along_worst_axis_1e-16_ohm_m2": 19.4}, "structure": {"cell": {"a": 4.757, "b": 9.932, "c": 14.21}, "sites": [["Sr", "2a", 0, 0, 0], ["Sr", "4i", 0, 0, 0.2981], ["Ag", "8l", 0, 0.2831, 0.1366], ["Ag", "8l", 0, 0.3594, 0.3308], ["In", "2d", 0.5, 0, 0.5], ["In", "4h", 0, 0.2125, 0.5]], "relaxed_in": "r²SCAN", "starting_structure": "a calculated one from the Alexandria database"}, "ground_state": {"method": "r²SCAN", "program": "dft", "energy_above_hull_meV_per_atom": 59, "magnetic_order": "none"}, "notes_on_the_results": {"notes": ["The plasma frequency is 4.44 eV along a, 4.06 along b and 4.05 along c, with a root mean square of 4.19. On their own k-mesh, these sums have 0.46 states per eV and atom at the Fermi level.", "The resistivity times λ is 16.7 × 10⁻¹⁶ Ω m² along a, 19.1 along c and 19.4 along b, with a harmonic mean of 18.3.", "The remaining notes are on the crystal's structure and ground state.", "Another structure of this formula, one from Alexandria in space group C2/m, lies 28 meV per atom below the crystal."]}, "run_times": {"this_property": ["r²SCAN single point with band energies, 12 runs (14 atoms, 135 k-points): from 19 s (bands at 54 k-points) to 83 s (bands at 320 k-points) on 16 vCPUs, summing to 11 min.", "BoltzTraP2, band interpolation and Boltzmann transport, 5 runs (14 atoms, 9 bands): from 4 s (54 irreducible k-points) to 34 s (2,022 irreducible k-points) on 4 vCPUs (AMD EPYC), summing to 59 s.", "Together these used 3.0 vCPU-hours."]}}